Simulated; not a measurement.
{"formula": "KCeP2S6", "space_group": "P2_1/c", "property": "orbital make-up of the electronic states", "method": {"name": "r²SCAN, with Löwdin's projections of the states", "program": "our DFT code", "known_error": "In our tests on 61 crystals, our DFT code and VASP agreed within 0.05 eV on a centre and 1 point on a share nine times in ten, but another choice of orbitals often changes a share by 10 to 60% of itself, and typically moves a centre by 0.1 eV, or by 0.3 for an early metal's d and 0.7 for a metal's p."}, "notes": ["Our DFT code projects the states on free atoms' orbitals, made orthogonal by Löwdin's method, and our own script averages over energy, so counts and shares are approximate.", "A shell's centre is the mean energy of the middle 80% of its filled states, over all its element's atoms, and its marks are the means around their 10% and 90% points. Its count includes its share of the bonds, so a formally empty shell has one too.", "Energies are from the valence-band top, and states are counted down to −12 eV, or −17 for K 3p, Ce 5d, P 3p and S 3p. A shell may have gaps between its marks, so its centre is a mean and needn't be a level. Weight in a distant band can pull a mark far out, and the centre too.", "The shares of the highest filled and the lowest empty state are means over any states that are degenerate with them. Those within 0.3 eV can differ, since a flatter band nearby can outweigh that state.", "The rest of the states lies in shells that aren't named, such as most elements' outer s, or in no orbital, as between the atoms. Most metals' empty p shells aren't projected on, so their neighbours' counts and shares take in part of that weight.", "The d shell of Ce is wide enough to take in part of the neighbours' states, so its weight in the filled states can be too high.", "These states are calculated without spin–orbit coupling, which would split Ce 4f.", "The remaining notes are on the crystal's structure and ground state.", "r²SCAN leaves the 4f electron of trivalent Ce at the Fermi level, which can make an insulator a metal. A partly filled 4f shell has several states in r²SCAN, and a calculation can end in one that is up to 0.1 eV per atom above the lowest.", "r²SCAN can choose the wrong magnetic order, or give one to a crystal that really has none."], "caution": "The crystal's structure or ground state is in some doubt; see the notes after the results.", "structure": {"cell": {"a": 12.091, "b": 7.566, "c": 11.389, "beta": 109.59}, "sites": [["K", "4e", 0.1283, 0.0943, 0.3732], ["Ce", "4e", 0.3511, 0.6074, 0.5967], ["P", "4e", 0.2107, 0.6184, 0.267], ["P", "4e", 0.33, 0.1001, 0.7554], ["S", "4e", 0.1151, 0.5236, 0.3658], ["S", "4e", 0.1317, 0.7029, 0.0908], ["S", "4e", 0.228, 0.2132, 0.1446], ["S", "4e", 0.3236, 0.6918, 0.8622], ["S", "4e", 0.4107, 0.1833, 0.9332], ["S", "4e", 0.447, 0.5199, 0.1868]], "relaxed_in": "r²SCAN", "starting_structure": "a calculated one from the Open Quantum Materials Database"}, "values": {"filled_shells": {"K 3p": {"electrons_per_atom": 6.0, "centre_eV": -13.47, "lower_mark_eV": -13.7, "upper_mark_eV": -13.2}, "Ce 5d": {"electrons_per_atom": 1.6, "centre_eV": null, "lower_mark_eV": null, "upper_mark_eV": -1.7}, "Ce 4f": {"electrons_per_atom": 1.2, "centre_eV": -0.17, "lower_mark_eV": -2.0, "upper_mark_eV": 0.0}, "P 3p": {"electrons_per_atom": 2.9, "centre_eV": null, "lower_mark_eV": null, "upper_mark_eV": -3.6}, "S 3p": {"electrons_per_atom": 4.6, "centre_eV": -2.95, "lower_mark_eV": -6.3, "upper_mark_eV": -1.4}}, "shares_within_0.3_eV_of_the_valence_band_top_percent": {"Ce 4f": 98, "S 3p": 2}, "shares_within_0.3_eV_of_the_conduction_band_bottom_percent": {"Ce 4f": 97, "S 3p": 2, "Ce 5d": 1, "the rest": 1}, "shares_of_the_highest_filled_state_percent": {"Ce 4f": 97, "S 3p": 2}, "shares_of_the_lowest_empty_state_percent": {"Ce 4f": 98, "S 3p": 1, "Ce 5d": 1, "the rest": 1}, "other_spins_edge_below_the_valence_band_top_eV": 1.0, "other_spins_edge_above_the_conduction_band_bottom_eV": 0.83, "top_and_bottom_have_opposite_spins": false}, "ground_state": {"method": "r²SCAN", "program": "our DFT code", "energy_above_hull_meV_per_atom": 0, "magnetic_order": "ferromagnetic", "kind_of_order_is_decided_in_this_method": false}, "notes_on_the_results": {"notes": ["Part of Ce 5d lies far down, among the s bands, which pull its lower mark down to −12.2 eV, and can pull its centre too, which comes out at −3.97 eV, so neither is given as a value.", "Part of P 3p lies far down, among the s bands, which pull its lower mark down to −13.6 eV, and can pull its centre too, which comes out at −7.81 eV, so neither is given as a value.", "The highest energy at which K 3p holds most of the states is −13.43 eV, with no empty range between that and the next filled states.", "The remaining notes are on the crystal's structure and ground state.", "The magnetic order is undecided, since the lowest states are too close to rank with confidence.", "Beside the open 4f shell of trivalent Ce, the gap in r²SCAN usually opens at the 4f levels, and one of this size was typically a third of HSE06's in our tests."]}, "run_times": {"this_property": ["Our DFT code, r²SCAN single point with density of states (40 atoms, 36 k-points, 240-point k-mesh for the density of states, spin-polarised): 36 min on 16 vCPUs (Intel Xeon)."]}}